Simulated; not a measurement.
{"material": "amorphous Si₀.₉B₀.₁O₁.₉₅ on monolayer WSe₂", "family": "amorphous insulators on monolayer channels", "design": {"channel": "WSe2", "host": "Si", "guest": "B", "share": 0.1, "nitrogen": 0}, "what": "one periodic stack of amorphous Si₀.₉B₀.₁O₁.₉₅ and monolayer WSe₂, with two interfaces", "formula": "W12B4H8O90Se24Si40", "method": "A stack is periodic, with one perfect trigonal prismatic sheet of 12 formula units between the two faces of a film of the insulator. The film was melted and quenched alone by the learned potential PET-MAD, with every mass set to 25 u, and four hydrogens on each face, which extra anions balance (two H₂O in an oxide). Restraints kept it within 21 Å, the anions apart, and each hydrogen on an anion near its face. That potential, with D3's dispersion, laid the sheet on the film and set the stack's height. Then r²SCAN+rVV10 relaxed its atoms for up to about eight steps at Γ, and r²SCAN at one other k-point lined up the sheet and the film's middle by the potentials at their atoms. The insulator's edges are medians over 6 cells of the glass alone, which PET-MAD quenched and r²SCAN relaxed. They are from PBE0 with 1/ε∞ of exact exchange, in one snapshot of PET-MAD's zero-point and 300 K vibrations. The sheet is cut from the 2H crystal, as r²SCAN+rVV10 relaxes that. Its edges are the free sheet's in HSE06, each moved as spin–orbit coupling moves r²SCAN's. The code is our DFT code, but for the crystal, the spin–orbit shifts and the glass's ε∞, which are VASP's.", "check_against_measurements": {"summary": "This method failed its check, against 20 barriers for holes by photoemission on MoS₂ and WS₂ of one or more layers. A change of insulator was 1.31 eV off (root mean square), where 0.5 was allowed and predicting no change gives 1.28. The values were 1.0 eV off, and the worst, one each of TiO₂ and ZnO, 2.5 eV. Three changes of channel on silica were 0.95 eV off, against 0.57. Six conduction edges by internal photoemission were from 0.4 eV too low to 1.4 eV too high. These figures are from before hydrogen was tethered to the anions in the melt. The channel's gap, which the barrier for electrons subtracts, is unchecked, as are the density, the permittivity and the bonds.", "properties": {}}, "caveats": ["The barriers rest on the dipoles of the film's faces, which the potential and the assumed amount of hydrogen set, and the standard errors leave that out. The potential feels no long-range field, and nothing keeps a film unpolarised. So a stack's barriers are for the film's middle, between faces whose own can differ by 2 eV. An insulator that is grown on a sheet may meet it quite differently, and its screening of the sheet's gap isn't included.", "A stack has a gap if r²SCAN gives it over 0.3 eV at its one k-point. The others are averaged in, and the mean is unsound if they are the majority.", "By our own rule, a cell is partly crystallised if its cations' strongest Bragg peak is over half a perfect crystal's. Glassy ones have 0.15 to 0.4 of it, and some lie between.", "The hybrid's gaps of these glasses can miss those of real films by about 2 eV either way. Silica's is 9.9 eV against a measured 8.9 (Afanas'ev and Stesmans, 2000).", "The quick quench leaves defects in some films, such as molecules of water, or silicon with under four anions."], "against_photoemission": "This very pair wasn't compared. In the check's SiO₂ on multilayer WSe₂, the insulator's conduction edge over the channel's valence edge is 0.41 eV below one group's measured value. This design may miss by another amount.", "this_stack": {"electron_barrier_ev": 2.534, "hole_barrier_ev": 5.724, "r2scan_gap_at_one_k_point_ev": 2.3}, "mean_of_all_stacks": {"electron_barrier_ev": 2.631, "hole_barrier_ev": 5.627, "percent_with_a_gap": 93.75}, "partly_crystallised": false, "strongest_bragg_peak_of_the_cations": 0.175, "closest_pair_across_without_hydrogen": {"atoms": "Se–O", "angstrom": 3.13}, "hydrogens_on_no_anion": 0, "oxygens_with_two_or_more_hydrogens": 1, "silicons_with_under_four_anions": 0, "quench_ps": 13.8, "structure_from_learned_potential": {"lattice_angstrom": [[11.424, 0.0, 0.0], [-5.712, 9.894, 0.0], [0.0, 0.0, 28.065]], "sites_fractional": [["W", 0.1782, 0.6627, 0.0521], ["Se", 0.8438, 0.3286, 0.9926], ["Se", 0.844, 0.3292, 0.1113], ["W", 0.3464, 0.9959, 0.0531], ["Se", 0.0117, 0.6638, 0.993], ["Se", 0.0115, 0.6616, 0.1114], ["W", 0.1776, 0.1639, 0.0533], ["Se", 0.8453, 0.8295, 0.9933], ["Se", 0.8433, 0.8287, 0.1119], ["W", 0.3441, 0.4953, 0.0521], ["Se", 0.0114, 0.1616, 0.9932], ["Se", 0.0097, 0.1626, 0.112], ["W", 0.5111, 0.8297, 0.0521], ["Se", 0.1774, 0.4954, 0.9929], ["Se", 0.177, 0.4949, 0.1109], ["W", 0.5108, 0.329, 0.0522], ["Se", 0.1788, 0.9965, 0.9957], ["Se", 0.178, 0.9957, 0.1122], ["W", 0.6781, 0.663, 0.0522], ["Se", 0.3434, 0.328, 0.9933], ["Se", 0.3458, 0.3307, 0.112], ["W", 0.8438, 0.9957, 0.0525], ["Se", 0.5112, 0.6624, 0.9929], ["Se", 0.5106, 0.6626, 0.1111], ["W", 0.6776, 0.1618, 0.0521], ["Se", 0.3446, 0.8299, 0.993], ["Se", 0.3443, 0.8281, 0.1118], ["W", 0.8449, 0.4959, 0.0519], ["Se", 0.5108, 0.1622, 0.9931], ["Se", 0.5123, 0.1637, 0.1118], ["W", 0.01, 0.8284, 0.0531], ["Se", 0.6777, 0.496, 0.993], ["Se", 0.6785, 0.4957, 0.1107], ["W", 0.0101, 0.328, 0.052], ["Se", 0.6781, 0.9955, 0.9926], ["Se", 0.6768, 0.9954, 0.1118], ["O", 0.9256, 0.8419, 0.5654], ["O", 0.8491, 0.0976, 0.765], ["Si", 0.1249, 0.5466, 0.3835], ["Si", 0.8861, 0.7301, 0.7034], ["O", 0.9837, 0.438, 0.5249], ["O", 0.9015, 0.0269, 0.4065], ["O", 0.4982, 0.3387, 0.5242], ["Si", 0.9355, 0.4737, 0.4759], ["O", 0.9515, 0.0315, 0.5019], ["O", 0.1732, 0.3746, 0.5344], ["Si", 0.3005, 0.0199, 0.6084], ["O", 0.5667, 0.2519, 0.64], ["O", 0.5914, 0.2446, 0.3333], ["Si", 0.3956, 0.2884, 0.8467], ["O", 0.091, 0.6945, 0.2647], ["B", 0.9656, 0.0533, 0.665], ["Si", 0.363, 0.7553, 0.4966], ["Si", 0.7198, 0.5861, 0.2419], ["O", 0.0492, 0.5124, 0.4346], ["O", 0.6708, 0.112, 0.6906], ["O", 0.5331, 0.6226, 0.6825], ["O", 0.3326, 0.476, 0.6297], ["Si", 0.7374, 0.2022, 0.4356], ["Si", 0.4609, 0.8645, 0.5965], ["Si", 0.7123, 0.39, 0.3157], ["O", 0.7887, 0.7942, 0.6967], ["O", 0.6343, 0.6738, 0.7694], ["O", 0.1175, 0.9721, 0.8869], ["Si", 0.7167, 0.7644, 0.8153], ["O", 0.6848, 0.889, 0.8194], ["O", 0.0211, 0.9931, 0.6398], ["O", 0.1828, 0.9015, 0.3232], ["O", 0.1653, 0.9259, 0.4169], ["O", 0.2086, 0.5446, 0.6927], ["O", 0.2321, 0.2346, 0.8513], ["O", 0.2155, 0.6367, 0.2112], ["O", 0.5855, 0.5491, 0.2109], ["Si", 0.0072, 0.8611, 0.6144], ["O", 0.8219, 0.2302, 0.3874], ["O", 0.3656, 0.7256, 0.6257], ["O", 0.8623, 0.7932, 0.4752], ["O", 0.9411, 0.7326, 0.6502], ["O", 0.1182, 0.9191, 0.5048], ["O", 0.7901, 0.3457, 0.4619], ["O", 0.3029, 0.4433, 0.4511], ["Si", 0.5108, 0.2052, 0.384], ["Si", 0.9545, 0.0453, 0.352], ["O", 0.8205, 0.4193, 0.6599], ["O", 0.9923, 0.5162, 0.7348], ["O", 0.5056, 0.3325, 0.4073], ["Si", 0.6919, 0.9798, 0.773], ["O", 0.0448, 0.7223, 0.8356], ["O", 0.1559, 0.8853, 0.6037], ["Si", 0.2372, 0.9401, 0.4684], ["Si", 0.073, 0.7428, 0.3177], ["O", 0.9132, 0.5997, 0.485], ["Si", 0.7251, 0.0763, 0.6419], ["O", 0.7563, 0.202, 0.6067], ["O", 0.936, 0.1631, 0.3243], ["Si", 0.6147, 0.4504, 0.5589], ["O", 0.852, 0.6485, 0.2071], ["O", 0.4897, 0.4019, 0.8064], ["B", 0.9973, 0.879, 0.7838], ["O", 0.0321, 0.1166, 0.7063], ["O", 0.0912, 0.3441, 0.7622], ["O", 0.4658, 0.8379, 0.5397], ["O", 0.96, 0.2988, 0.6933], ["O", 0.3626, 0.1308, 0.8404], ["Si", 0.388, 0.581, 0.4214], ["O", 0.7465, 0.4888, 0.8372], ["O", 0.0023, 0.8245, 0.741], ["O", 0.4105, 0.9726, 0.6022], ["O", 0.3176, 0.1295, 0.5689], ["O", 0.3595, 0.1037, 0.3684], ["O", 0.6942, 0.4962, 0.3509], ["O", 0.7408, 0.3236, 0.7487], ["O", 0.701, 0.5673, 0.4367], ["O", 0.1105, 0.9974, 0.797], ["O", 0.5811, 0.1451, 0.4198], ["Si", 0.6259, 0.1668, 0.7364], ["O", 0.4897, 0.1736, 0.7278], ["O", 0.737, 0.703, 0.2797], ["O", 0.7024, 0.4461, 0.2639], ["O", 0.8534, 0.056, 0.6496], ["O", 0.8434, 0.3653, 0.3121], ["O", 0.9264, 0.7289, 0.3213], ["O", 0.5595, 0.4892, 0.6061], ["O", 0.6263, 0.8715, 0.7286], ["Si", 0.4497, 0.2207, 0.6787], ["O", 0.7203, 0.3998, 0.5728], ["O", 0.1336, 0.5099, 0.603], ["Si", 0.914, 0.2897, 0.3414], ["O", 0.3243, 0.8512, 0.2449], ["O", 0.2954, 0.8368, 0.4717], ["Si", 0.5973, 0.4919, 0.3951], ["Si", 0.7197, 0.3182, 0.6197], ["Si", 0.2009, 0.0045, 0.3665], ["O", 0.7782, 0.107, 0.4665], ["Si", 0.9692, 0.9014, 0.512], ["B", 0.2109, 0.729, 0.2408], ["O", 0.096, 0.656, 0.3575], ["Si", 0.2633, 0.5682, 0.6381], ["O", 0.5032, 0.564, 0.3916], ["O", 0.2376, 0.6251, 0.5204], ["Si", 0.468, 0.4845, 0.6507], ["O", 0.8657, 0.9034, 0.3236], ["Si", 0.1314, 0.487, 0.5464], ["O", 0.0651, 0.4111, 0.3515], ["Si", 0.792, 0.6334, 0.4821], ["O", 0.1111, 0.0755, 0.3547], ["O", 0.3138, 0.0921, 0.6593], ["O", 0.8781, 0.8319, 0.8094], ["Si", 0.6385, 0.7378, 0.7175], ["O", 0.2854, 0.6007, 0.3863], ["Si", 0.3602, 0.1964, 0.517], ["Si", 0.9169, 0.1003, 0.4576], ["O", 0.6112, 0.9347, 0.6188], ["Si", 0.8379, 0.4557, 0.7159], ["Si", 0.1966, 0.0741, 0.8432], ["Si", 0.192, 0.3222, 0.4832], ["Si", 0.0735, 0.439, 0.7206], ["O", 0.3666, 0.0886, 0.4805], ["B", 0.8445, 0.7808, 0.3087], ["O", 0.0494, 0.2512, 0.4543], ["O", 0.6104, 0.0621, 0.7787], ["Si", 0.6075, 0.4913, 0.847], ["O", 0.6977, 0.587, 0.5287], ["O", 0.4406, 0.709, 0.4583], ["O", 0.655, 0.6499, 0.8574], ["Si", 0.9784, 0.2042, 0.7343], ["O", 0.5055, 0.3839, 0.889], ["O", 0.2438, 0.2181, 0.4936], ["O", 0.8029, 0.5756, 0.7228], ["O", 0.437, 0.3554, 0.6839], ["H", 0.3147, 0.9103, 0.2672], ["H", 0.9317, 0.6534, 0.2212], ["H", 0.1322, 0.5518, 0.2112], ["H", 0.5499, 0.6086, 0.2159], ["H", 0.0459, 0.7731, 0.8632], ["H", 0.7379, 0.4182, 0.816], ["H", 0.1546, 0.9984, 0.9186], ["H", 0.9549, 0.6443, 0.835]]}, "structure_after_r2scan": {"lattice_angstrom": [[11.424, 0.0, 0.0], [-5.712, 9.894, 0.0], [0.0, 0.0, 28.065]], "sites_fractional": [["W", 0.1955, 0.667, 0.0522], ["Se", 0.8614, 0.3329, 0.9923], ["Se", 0.8617, 0.3332, 0.1115], ["W", 0.3639, 0.9996, 0.0529], ["Se", 0.0287, 0.6672, 0.9927], ["Se", 0.0285, 0.6654, 0.1118], ["W", 0.195, 0.1683, 0.053], ["Se", 0.8621, 0.8329, 0.9926], ["Se", 0.8604, 0.8328, 0.112], ["W", 0.3617, 0.4991, 0.0519], ["Se", 0.0286, 0.1659, 0.9926], ["Se", 0.0271, 0.1664, 0.1119], ["W", 0.5278, 0.833, 0.0519], ["Se", 0.1949, 0.4998, 0.9926], ["Se", 0.1945, 0.4986, 0.111], ["W", 0.5275, 0.3325, 0.0519], ["Se", 0.196, 0.0003, 0.9955], ["Se", 0.1952, 0.9997, 0.1121], ["W", 0.6953, 0.6665, 0.052], ["Se", 0.3604, 0.3321, 0.9926], ["Se", 0.3626, 0.3341, 0.1121], ["W", 0.8618, 0.9994, 0.0521], ["Se", 0.5283, 0.6661, 0.9924], ["Se", 0.5281, 0.6668, 0.1111], ["W", 0.695, 0.1668, 0.052], ["Se", 0.3617, 0.8335, 0.9925], ["Se", 0.3622, 0.8324, 0.1121], ["W", 0.862, 0.4997, 0.0519], ["Se", 0.5279, 0.1659, 0.9925], ["Se", 0.5295, 0.1675, 0.112], ["W", 0.0265, 0.8315, 0.0529], ["Se", 0.6948, 0.4996, 0.9924], ["Se", 0.6949, 0.4988, 0.1109], ["W", 0.0276, 0.3322, 0.0518], ["Se", 0.6952, 0.9998, 0.9925], ["Se", 0.6947, 0.9997, 0.1113], ["O", 0.9195, 0.838, 0.5661], ["O", 0.8412, 0.0978, 0.7653], ["Si", 0.1197, 0.5455, 0.3834], ["Si", 0.8822, 0.7281, 0.7054], ["O", 0.9782, 0.4338, 0.5247], ["O", 0.8937, 0.0232, 0.4075], ["O", 0.4922, 0.3361, 0.5251], ["Si", 0.9308, 0.4726, 0.4761], ["O", 0.9451, 0.0293, 0.5028], ["O", 0.1677, 0.3705, 0.5348], ["Si", 0.2935, 0.0183, 0.6088], ["O", 0.5599, 0.2502, 0.6396], ["O", 0.5863, 0.2439, 0.334], ["Si", 0.4004, 0.2861, 0.8466], ["O", 0.0877, 0.6975, 0.2642], ["B", 0.9586, 0.0508, 0.6655], ["Si", 0.3567, 0.7519, 0.4974], ["Si", 0.7178, 0.5844, 0.2411], ["O", 0.0446, 0.5129, 0.4348], ["O", 0.6639, 0.1108, 0.6904], ["O", 0.5313, 0.6229, 0.6826], ["O", 0.3291, 0.4772, 0.6298], ["Si", 0.7318, 0.2008, 0.4361], ["Si", 0.4537, 0.8628, 0.5971], ["Si", 0.7071, 0.3886, 0.3158], ["O", 0.7865, 0.7944, 0.6983], ["O", 0.6287, 0.6734, 0.7702], ["O", 0.144, 0.9582, 0.8857], ["Si", 0.7117, 0.7661, 0.816], ["O", 0.6748, 0.8877, 0.8198], ["O", 0.0143, 0.9917, 0.6397], ["O", 0.1785, 0.9015, 0.3239], ["O", 0.162, 0.9242, 0.4176], ["O", 0.202, 0.5417, 0.6929], ["O", 0.2365, 0.2242, 0.8549], ["O", 0.2153, 0.6446, 0.2103], ["O", 0.5825, 0.5421, 0.2107], ["Si", 0.0005, 0.8583, 0.6154], ["O", 0.8168, 0.2272, 0.3882], ["O", 0.3566, 0.7246, 0.6263], ["O", 0.8576, 0.792, 0.4756], ["O", 0.9357, 0.731, 0.6515], ["O", 0.1127, 0.918, 0.5055], ["O", 0.7852, 0.3458, 0.4614], ["O", 0.2963, 0.4418, 0.4514], ["Si", 0.5058, 0.2048, 0.3846], ["Si", 0.9475, 0.0416, 0.3529], ["O", 0.8147, 0.4155, 0.66], ["O", 0.9856, 0.5139, 0.7347], ["O", 0.5025, 0.3326, 0.4085], ["Si", 0.6846, 0.9779, 0.7733], ["O", 0.0233, 0.7524, 0.8259], ["O", 0.1495, 0.8833, 0.6044], ["Si", 0.2318, 0.9378, 0.4693], ["Si", 0.0692, 0.7429, 0.3173], ["O", 0.909, 0.5985, 0.4865], ["Si", 0.7181, 0.0737, 0.6421], ["O", 0.7486, 0.1984, 0.6063], ["O", 0.9304, 0.1602, 0.3253], ["Si", 0.6096, 0.449, 0.5591], ["O", 0.8517, 0.6483, 0.2076], ["O", 0.487, 0.405, 0.8067], ["B", 0.9967, 0.8574, 0.7907], ["O", 0.0244, 0.113, 0.7069], ["O", 0.0843, 0.342, 0.7625], ["O", 0.4592, 0.8343, 0.5406], ["O", 0.9548, 0.2964, 0.6931], ["O", 0.374, 0.1327, 0.8355], ["Si", 0.3824, 0.5796, 0.4219], ["O", 0.7508, 0.503, 0.8345], ["O", 0.9962, 0.8122, 0.7439], ["O", 0.4041, 0.9719, 0.6018], ["O", 0.3086, 0.1279, 0.5695], ["O", 0.3539, 0.1056, 0.3692], ["O", 0.6883, 0.4948, 0.351], ["O", 0.7363, 0.3208, 0.7489], ["O", 0.7004, 0.5672, 0.4362], ["O", 0.1103, 0.9882, 0.7993], ["O", 0.5754, 0.1434, 0.4203], ["Si", 0.6196, 0.1649, 0.7366], ["O", 0.4848, 0.1741, 0.7278], ["O", 0.7339, 0.7011, 0.2793], ["O", 0.6984, 0.4444, 0.2641], ["O", 0.846, 0.0534, 0.6502], ["O", 0.8377, 0.3626, 0.3132], ["O", 0.9225, 0.7283, 0.3217], ["O", 0.5552, 0.489, 0.6062], ["O", 0.622, 0.8712, 0.7284], ["Si", 0.4441, 0.2199, 0.6788], ["O", 0.7155, 0.3987, 0.573], ["O", 0.1269, 0.5057, 0.6032], ["Si", 0.9084, 0.2869, 0.342], ["O", 0.3122, 0.8647, 0.2389], ["O", 0.2885, 0.8333, 0.473], ["Si", 0.5935, 0.4915, 0.3955], ["Si", 0.7133, 0.3154, 0.6197], ["Si", 0.1959, 0.0032, 0.3672], ["O", 0.7725, 0.1062, 0.4676], ["Si", 0.9634, 0.8994, 0.5129], ["B", 0.2058, 0.7369, 0.238], ["O", 0.0915, 0.6544, 0.3568], ["Si", 0.2568, 0.5664, 0.6384], ["O", 0.4989, 0.5634, 0.3929], ["O", 0.2319, 0.6205, 0.5207], ["Si", 0.4643, 0.4852, 0.651], ["O", 0.859, 0.9002, 0.3246], ["Si", 0.1254, 0.4826, 0.5466], ["O", 0.0593, 0.4082, 0.3526], ["Si", 0.7879, 0.6321, 0.4824], ["O", 0.1042, 0.0726, 0.3561], ["O", 0.308, 0.0904, 0.6598], ["O", 0.8711, 0.8374, 0.8094], ["Si", 0.6356, 0.7376, 0.7184], ["O", 0.2802, 0.5997, 0.3868], ["Si", 0.3542, 0.1941, 0.5175], ["Si", 0.9102, 0.0979, 0.4583], ["O", 0.6032, 0.9316, 0.6197], ["Si", 0.8308, 0.4529, 0.7159], ["Si", 0.2072, 0.0676, 0.8427], ["Si", 0.1863, 0.3193, 0.4832], ["Si", 0.0667, 0.436, 0.7208], ["O", 0.362, 0.0856, 0.4818], ["B", 0.8395, 0.7786, 0.3087], ["O", 0.0434, 0.2482, 0.4546], ["O", 0.602, 0.0595, 0.7787], ["Si", 0.6067, 0.4948, 0.8468], ["O", 0.6909, 0.5844, 0.5283], ["O", 0.435, 0.7071, 0.4591], ["O", 0.6495, 0.651, 0.8582], ["Si", 0.9716, 0.2014, 0.7348], ["O", 0.5131, 0.3804, 0.8881], ["O", 0.2393, 0.2157, 0.4927], ["O", 0.7928, 0.5705, 0.7223], ["O", 0.431, 0.3545, 0.6836], ["H", 0.2991, 0.9236, 0.26], ["H", 0.9338, 0.6595, 0.2218], ["H", 0.1362, 0.5565, 0.2119], ["H", 0.557, 0.6093, 0.2051], ["H", 0.0552, 0.7984, 0.8568], ["H", 0.7443, 0.4267, 0.8172], ["H", 0.1782, 0.977, 0.9184], ["H", 0.9384, 0.6679, 0.8306]]}, "definitions": "The barrier for holes is the channel's valence edge less the insulator's, and that for electrons is the insulator's conduction edge less the channel's. By our own rule, the glass's valence edge passes over one filled level for every 20 anions, which in oxides usually puts it 0.2 to 0.7 eV under the highest, and with nitrogen can put it further. Its conduction edge passes over up to as many empty levels that are spread over fewer than ten atoms.", "run_times": ["r²SCAN and HSE06 on the channel in our DFT code, 2 runs (3 to 12 atoms): 24 to 45 s each on 16 vCPUs (AMD EPYC, Intel Xeon).", "melt, quench and vibrations of the glass with PET-MAD, 6 runs (118 atoms): 2,269 to 2,342 s each on 4 vCPUs (AMD EPYC).", "r²SCAN relaxation of the glass in our DFT code, 6 runs (118 atoms): 123 to 298 s each on 16 vCPUs (AMD EPYC).", "levels of the glass in our DFT code, once with HSE06 and twice with dielectric-dependent PBE0, 6 runs (118 atoms): 240 to 403 s each on 16 vCPUs (AMD EPYC, Intel Xeon).", "melt and quench of the film with PET-MAD, 16 runs (142 atoms): 2,464 to 4,456 s each on 4 vCPUs (AMD EPYC).", "relaxation of the sheet on the film with PET-MAD and D3, 16 runs (178 atoms): 464 to 859 s each on 4 vCPUs (AMD EPYC).", "r²SCAN+rVV10 relaxation of the stack in our DFT code, 16 runs (178 atoms): 74 to 267 s each on 16 vCPUs (AMD EPYC, Intel Xeon)."]}